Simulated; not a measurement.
{"material": "amorphous Si₀.₉Hf₀.₁O₁.₂₂N₀.₅₂ on GaN", "family": "amorphous insulators on GaN and silicon carbide", "design": {"channel": "GaN", "host": "Si", "guest": "Hf", "share": 0.1, "nitrogen": 0.3}, "what": "one periodic stack of amorphous Si₀.₉Hf₀.₁O₁.₂₂N₀.₅₂ and GaN(0001), with two interfaces", "formula": "Ga120Hf5H18N146O62Si41", "method": "Quenched from the melt with the learned potential PET-MAD, and partly relaxed in r²SCAN with the channel's inner planes held. The barriers use this stack's line-up, HSE06 edges for the channel, and dielectric-dependent PBE0 edges for the vibrating glass. The channel is two mirrored halves, whose backs are capped with hydrogen and face each other across a gap.", "check_against_measurements": {"summary": "Barriers for holes were compared with 18 photoemission values from three groups, mostly of simple oxides on GaN. A change of insulator within one group's values was 0.63 eV off, against 1.03 eV for predicting no change, but among the metal oxides alone it was hardly better than predicting no change. Barriers for electrons failed the same check (1.6 eV off, no better than no change), and oxynitrides, the interface's own dipole and the other properties are unchecked.", "properties": {"barrier for holes": {"bar": "missed, with an error in a change of 0.63 eV, where 0.5 was allowed and predicting no change gives 1.03", "least_change_taken_as_resolved": "0.65 eV"}}, "failed": {"barrier for electrons": "an error in a change of 1.63 eV, against a bar of 0.50 and 1.60 for predicting no change"}}, "known_limit": "Against 12 measured cases on GaN and SiC, ten of this method's conduction edges were within about 0.8 eV, as often high as low. MgO's was about 3 eV too low, and that of an oxide of Al and Ti 1.5 eV too high. So a change in the barrier for electrons between insulators was no better than predicting none.", "caveats": ["By our own rule, a cell is partly crystallised if its cations' strongest Bragg peak is over half a perfect crystal's. Glassy ones have 0.15 to 0.4 of it, and some lie between.", "The hybrid's gaps of these glasses can miss those of real films by about 2 eV either way. Silica's is 9.9 eV against a measured 8.9 (Afanas'ev and Stesmans, 2000), and MgO's barriers on GaN are 2.3 eV for holes and 0.1 for electrons, against a measured 1.2 and 2.8 (Supardan and colleagues, 2019)."], "against_photoemission": "This very pair wasn't compared. In the check's SiO₂ on GaN, the barrier for holes is within 0.1 eV of the median of 2 series of measurements (whose values span 1.2 eV). Nitrogen moves the valence edge, and this design may miss by another amount.", "quench_ps": 13.8, "partly_crystallised": false, "strongest_bragg_peak_of_the_cations": 0.23, "barriers_ev": {"electrons": null, "holes": null}, "r2scan_gap_at_one_k_point_ev": 0.155, "largest_force_left_ev_angstrom": 0.095, "structure_from_learned_potential": {"lattice_angstrom": [[9.567, 5.524, 0.0], [-9.567, 5.524, 0.0], [0.0, 0.0, 48.53]], "sites_fractional": [["Ga", 0.0001, 0.4951, 0.5779], ["Ga", 0.1569, 0.8291, 0.5756], ["Ga", 0.9996, 0.9969, 0.579], ["Ga", 0.1665, 0.3316, 0.5793], ["Ga", 0.3355, 0.6698, 0.5718], ["Ga", 0.3341, 0.1678, 0.5789], ["Ga", 0.5017, 0.506, 0.5785], ["Ga", 0.6624, 0.8379, 0.5792], ["Ga", 0.5029, 0.0077, 0.5787], ["Ga", 0.6706, 0.3357, 0.5775], ["Ga", 0.8318, 0.6686, 0.5782], ["Ga", 0.8461, 0.1691, 0.5795], ["N", 0.1656, 0.6646, 0.565], ["N", 0.3304, 0.999, 0.5658], ["N", 0.1675, 0.1655, 0.5649], ["N", 0.3328, 0.5007, 0.565], ["N", 0.4984, 0.84, 0.5641], ["N", 0.5032, 0.3376, 0.5651], ["N", 0.6659, 0.671, 0.5654], ["N", 0.8315, 0.9961, 0.5651], ["N", 0.6761, 0.1718, 0.5657], ["N", 0.8354, 0.5041, 0.5659], ["N", 0.9919, 0.832, 0.5629], ["N", 0.0059, 0.3336, 0.5638], ["Ga", 0.1651, 0.6659, 0.5237], ["Ga", 0.3335, 0.0007, 0.5248], ["Ga", 0.1664, 0.166, 0.5249], ["Ga", 0.3326, 0.4978, 0.524], ["Ga", 0.5019, 0.8359, 0.5237], ["Ga", 0.5003, 0.3338, 0.5247], ["Ga", 0.6668, 0.6677, 0.5249], ["Ga", 0.8335, 0.9995, 0.5251], ["Ga", 0.6692, 0.1677, 0.525], ["Ga", 0.8334, 0.5008, 0.5247], ["Ga", 0.9978, 0.8338, 0.5236], ["Ga", 0.0006, 0.3323, 0.5244], ["N", 0.0, 0.5, 0.5114], ["N", 0.1667, 0.8333, 0.5114], ["N", 0.0, 0.0, 0.5114], ["N", 0.1667, 0.3333, 0.5114], ["N", 0.3333, 0.6667, 0.5114], ["N", 0.3333, 0.1667, 0.5114], ["N", 0.5, 0.5, 0.5114], ["N", 0.6667, 0.8333, 0.5114], ["N", 0.5, 0.0, 0.5114], ["N", 0.6667, 0.3333, 0.5114], ["N", 0.8333, 0.6667, 0.5114], ["N", 0.8333, 0.1667, 0.5114], ["Ga", 0.0, 0.5, 0.4711], ["Ga", 0.1667, 0.8333, 0.4711], ["Ga", 0.0, 0.0, 0.4711], ["Ga", 0.1667, 0.3333, 0.4711], ["Ga", 0.3333, 0.6667, 0.4711], ["Ga", 0.3333, 0.1667, 0.4711], ["Ga", 0.5, 0.5, 0.4711], ["Ga", 0.6667, 0.8333, 0.4711], ["Ga", 0.5, 0.0, 0.4711], ["Ga", 0.6667, 0.3333, 0.4711], ["Ga", 0.8333, 0.6667, 0.4711], ["Ga", 0.8333, 0.1667, 0.4711], ["N", 0.1667, 0.6667, 0.4579], ["N", 0.3333, 1.0, 0.4579], ["N", 0.1667, 0.1667, 0.4579], ["N", 0.3333, 0.5, 0.4579], ["N", 0.5, 0.8333, 0.4579], ["N", 0.5, 0.3333, 0.4579], ["N", 0.6667, 0.6667, 0.4579], ["N", 0.8333, 1.0, 0.4579], ["N", 0.6667, 0.1667, 0.4579], ["N", 0.8333, 0.5, 0.4579], ["N", 0.0, 0.8333, 0.4579], ["N", 1.0, 0.3333, 0.4579], ["Ga", 0.1667, 0.6667, 0.4176], ["Ga", 0.3333, 1.0, 0.4176], ["Ga", 0.1667, 0.1667, 0.4176], ["Ga", 0.3333, 0.5, 0.4176], ["Ga", 0.5, 0.8333, 0.4176], ["Ga", 0.5, 0.3333, 0.4176], ["Ga", 0.6667, 0.6667, 0.4176], ["Ga", 0.8333, 1.0, 0.4176], ["Ga", 0.6667, 0.1667, 0.4176], ["Ga", 0.8333, 0.5, 0.4176], ["Ga", 0.0, 0.8333, 0.4176], ["Ga", 1.0, 0.3333, 0.4176], ["N", 0.0, 0.5, 0.4044], ["N", 0.1667, 0.8333, 0.4044], ["N", 0.0, 0.0, 0.4044], ["N", 0.1667, 0.3333, 0.4044], ["N", 0.3333, 0.6667, 0.4044], ["N", 0.3333, 0.1667, 0.4044], ["N", 0.5, 0.5, 0.4044], ["N", 0.6667, 0.8333, 0.4044], ["N", 0.5, 0.0, 0.4044], ["N", 0.6667, 0.3333, 0.4044], ["N", 0.8333, 0.6667, 0.4044], ["N", 0.8333, 0.1667, 0.4044], ["Ga", 0.0, 0.5, 0.3641], ["Ga", 0.1667, 0.8333, 0.3641], ["Ga", 0.0, 0.0, 0.3641], ["Ga", 0.1667, 0.3333, 0.3641], ["Ga", 0.3333, 0.6667, 0.3641], ["Ga", 0.3333, 0.1667, 0.3641], ["Ga", 0.5, 0.5, 0.3641], ["Ga", 0.6667, 0.8333, 0.3641], ["Ga", 0.5, 0.0, 0.3641], ["Ga", 0.6667, 0.3333, 0.3641], ["Ga", 0.8333, 0.6667, 0.3641], ["Ga", 0.8333, 0.1667, 0.3641], ["N", 0.1667, 0.6667, 0.3509], ["N", 0.3333, 1.0, 0.3509], ["N", 0.1667, 0.1667, 0.3509], ["N", 0.3333, 0.5, 0.3509], ["N", 0.5, 0.8333, 0.3509], ["N", 0.5, 0.3333, 0.3509], ["N", 0.6667, 0.6667, 0.3509], ["N", 0.8333, 1.0, 0.3509], ["N", 0.6667, 0.1667, 0.3509], ["N", 0.8333, 0.5, 0.3509], ["N", 0.0, 0.8333, 0.3509], ["N", 1.0, 0.3333, 0.3509], ["H", 0.3333, 1.0, 0.3299], ["H", 0.1667, 0.1667, 0.3299], ["H", 0.3333, 0.5, 0.3299], ["H", 0.5, 0.8333, 0.3299], ["H", 0.6667, 0.6667, 0.3299], ["H", 0.6667, 0.1667, 0.3299], ["H", 0.8333, 0.5, 0.3299], ["H", 0.0, 0.8333, 0.3299], ["H", 1.0, 0.3333, 0.3299], ["Ga", 0.0055, 0.5025, 0.9993], ["Ga", 0.1808, 0.8448, 0.9956], ["Ga", 0.0001, 0.9967, 0.9983], ["Ga", 0.1646, 0.329, 0.0012], ["Ga", 0.3289, 0.6582, 0.0011], ["Ga", 0.3397, 0.172, 0.0008], ["Ga", 0.5011, 0.5035, 0.9994], ["Ga", 0.668, 0.8373, 0.0046], ["Ga", 0.5047, 0.0008, 0.0018], ["Ga", 0.6684, 0.3337, 0.9996], ["Ga", 0.8385, 0.6674, 0.0063], ["Ga", 0.8368, 0.1707, 0.0022], ["N", 0.1683, 0.674, 0.0121], ["N", 0.339, 0.0048, 0.0133], ["N", 0.1683, 0.1607, 0.0132], ["N", 0.3345, 0.4937, 0.0143], ["N", 0.4953, 0.8286, 0.0145], ["N", 0.506, 0.3407, 0.0127], ["N", 0.6703, 0.6685, 0.0131], ["N", 0.8372, 0.0018, 0.0145], ["N", 0.6695, 0.17, 0.0144], ["N", 0.8365, 0.4999, 0.0132], ["N", 0.0078, 0.8345, 0.0114], ["N", 0.0024, 0.337, 0.0145], ["Ga", 0.1667, 0.6684, 0.0528], ["Ga", 0.3334, 0.0001, 0.0534], ["Ga", 0.1671, 0.1659, 0.0534], ["Ga", 0.3333, 0.4987, 0.054], ["Ga", 0.498, 0.8326, 0.0544], ["Ga", 0.5008, 0.3343, 0.0534], ["Ga", 0.6656, 0.6659, 0.0546], ["Ga", 0.8351, 0.0013, 0.0543], ["Ga", 0.667, 0.1672, 0.0542], ["Ga", 0.8339, 0.498, 0.0541], ["Ga", 0.0039, 0.8361, 0.0534], ["Ga", 0.0007, 0.3341, 0.0541], ["N", 0.0, 0.5, 0.0667], ["N", 0.1667, 0.8333, 0.0667], ["N", 0.0, 0.0, 0.0667], ["N", 0.1667, 0.3333, 0.0667], ["N", 0.3333, 0.6667, 0.0667], ["N", 0.3333, 0.1667, 0.0667], ["N", 0.5, 0.5, 0.0667], ["N", 0.6667, 0.8333, 0.0667], ["N", 0.5, 0.0, 0.0667], ["N", 0.6667, 0.3333, 0.0667], ["N", 0.8333, 0.6667, 0.0667], ["N", 0.8333, 0.1667, 0.0667], ["Ga", 0.0, 0.5, 0.107], ["Ga", 0.1667, 0.8333, 0.107], ["Ga", 0.0, 0.0, 0.107], ["Ga", 0.1667, 0.3333, 0.107], ["Ga", 0.3333, 0.6667, 0.107], ["Ga", 0.3333, 0.1667, 0.107], ["Ga", 0.5, 0.5, 0.107], ["Ga", 0.6667, 0.8333, 0.107], ["Ga", 0.5, 0.0, 0.107], ["Ga", 0.6667, 0.3333, 0.107], ["Ga", 0.8333, 0.6667, 0.107], ["Ga", 0.8333, 0.1667, 0.107], ["N", 0.1667, 0.6667, 0.1202], ["N", 0.3333, 1.0, 0.1202], ["N", 0.1667, 0.1667, 0.1202], ["N", 0.3333, 0.5, 0.1202], ["N", 0.5, 0.8333, 0.1202], ["N", 0.5, 0.3333, 0.1202], ["N", 0.6667, 0.6667, 0.1202], ["N", 0.8333, 1.0, 0.1202], ["N", 0.6667, 0.1667, 0.1202], ["N", 0.8333, 0.5, 0.1202], ["N", 0.0, 0.8333, 0.1202], ["N", 1.0, 0.3333, 0.1202], ["Ga", 0.1667, 0.6667, 0.1606], ["Ga", 0.3333, 1.0, 0.1606], ["Ga", 0.1667, 0.1667, 0.1606], ["Ga", 0.3333, 0.5, 0.1606], ["Ga", 0.5, 0.8333, 0.1606], ["Ga", 0.5, 0.3333, 0.1606], ["Ga", 0.6667, 0.6667, 0.1606], ["Ga", 0.8333, 1.0, 0.1606], ["Ga", 0.6667, 0.1667, 0.1606], ["Ga", 0.8333, 0.5, 0.1606], ["Ga", 0.0, 0.8333, 0.1606], ["Ga", 1.0, 0.3333, 0.1606], ["N", 0.0, 0.5, 0.1737], ["N", 0.1667, 0.8333, 0.1737], ["N", 0.0, 0.0, 0.1737], ["N", 0.1667, 0.3333, 0.1737], ["N", 0.3333, 0.6667, 0.1737], ["N", 0.3333, 0.1667, 0.1737], ["N", 0.5, 0.5, 0.1737], ["N", 0.6667, 0.8333, 0.1737], ["N", 0.5, 0.0, 0.1737], ["N", 0.6667, 0.3333, 0.1737], ["N", 0.8333, 0.6667, 0.1737], ["N", 0.8333, 0.1667, 0.1737], ["Ga", 0.0, 0.5, 0.2141], ["Ga", 0.1667, 0.8333, 0.2141], ["Ga", 0.0, 0.0, 0.2141], ["Ga", 0.1667, 0.3333, 0.2141], ["Ga", 0.3333, 0.6667, 0.2141], ["Ga", 0.3333, 0.1667, 0.2141], ["Ga", 0.5, 0.5, 0.2141], ["Ga", 0.6667, 0.8333, 0.2141], ["Ga", 0.5, 0.0, 0.2141], ["Ga", 0.6667, 0.3333, 0.2141], ["Ga", 0.8333, 0.6667, 0.2141], ["Ga", 0.8333, 0.1667, 0.2141], ["N", 0.1667, 0.6667, 0.2273], ["N", 0.3333, 1.0, 0.2273], ["N", 0.1667, 0.1667, 0.2273], ["N", 0.3333, 0.5, 0.2273], ["N", 0.5, 0.8333, 0.2273], ["N", 0.5, 0.3333, 0.2273], ["N", 0.6667, 0.6667, 0.2273], ["N", 0.8333, 1.0, 0.2273], ["N", 0.6667, 0.1667, 0.2273], ["N", 0.8333, 0.5, 0.2273], ["N", 0.0, 0.8333, 0.2273], ["N", 1.0, 0.3333, 0.2273], ["H", 0.3333, 1.0, 0.2483], ["H", 0.1667, 0.1667, 0.2483], ["H", 0.3333, 0.5, 0.2483], ["H", 0.5, 0.8333, 0.2483], ["H", 0.6667, 0.6667, 0.2483], ["H", 0.6667, 0.1667, 0.2483], ["H", 0.8333, 0.5, 0.2483], ["H", 0.0, 0.8333, 0.2483], ["H", 1.0, 0.3333, 0.2483], ["N", 0.2052, 0.4792, 0.8309], ["N", 0.8226, 0.1443, 0.9623], ["N", 0.0899, 0.2854, 0.8698], ["N", 0.9612, 0.9816, 0.9596], ["O", 0.5068, 0.166, 0.6637], ["N", 0.0371, 0.9996, 0.6188], ["O", 0.3784, 0.3709, 0.8504], ["Si", 0.0361, 0.1504, 0.6295], ["Si", 0.2199, 0.3383, 0.8445], ["N", 0.2, 0.8768, 0.7898], ["Si", 0.3534, 0.722, 0.905], ["O", 0.311, 0.6239, 0.8779], ["Hf", 0.8379, 0.3495, 0.9404], ["O", 0.1094, 0.8433, 0.8446], ["N", 0.6078, 0.8082, 0.6169], ["N", 0.5268, 0.0376, 0.617], ["Hf", 0.4315, 0.2563, 0.8246], ["O", 0.3937, 0.8073, 0.647], ["O", 0.8657, 0.322, 0.8461], ["Si", 0.7422, 0.9347, 0.8489], ["Si", 0.9261, 0.2185, 0.8518], ["Si", 0.471, 0.8067, 0.8121], ["Si", 0.004, 0.2563, 0.6839], ["Si", 0.7794, 0.7587, 0.6915], ["O", 0.9086, 0.1493, 0.6133], ["O", 0.2302, 0.3869, 0.7824], ["O", 0.6164, 0.4623, 0.9061], ["Si", 0.2402, 0.7713, 0.6588], ["N", 0.904, 0.9323, 0.847], ["O", 0.7573, 0.8727, 0.7067], ["O", 0.6582, 0.3331, 0.6191], ["O", 0.3412, 0.3696, 0.738], ["N", 0.2197, 0.7475, 0.693], ["O", 0.0671, 0.7739, 0.6093], ["Si", 0.3049, 0.3043, 0.7685], ["Si", 0.6064, 0.859, 0.8997], ["Hf", 0.4513, 0.3118, 0.9243], ["Si", 0.6631, 0.9988, 0.9527], ["Si", 0.707, 0.2983, 0.8491], ["O", 0.7308, 0.4494, 0.8593], ["O", 0.7012, 0.9878, 0.9211], ["O", 0.9402, 0.9204, 0.9059], ["Si", 0.5673, 0.463, 0.6925], ["N", 0.6089, 0.1819, 0.8729], ["N", 0.4679, 0.8922, 0.8933], ["Si", 0.1258, 0.9661, 0.7727], ["Si", 0.5842, 0.6892, 0.9452], ["O", 0.1099, 0.2641, 0.9662], ["Si", 0.4827, 0.1594, 0.6979], ["N", 0.526, 0.0168, 0.9623], ["N", 0.2164, 0.6927, 0.926], ["O", 0.2991, 0.5787, 0.7226], ["O", 0.4236, 0.4714, 0.6899], ["Si", 0.9112, 0.8491, 0.9361], ["Si", 0.3016, 0.4401, 0.7129], ["Hf", 0.676, 0.999, 0.7005], ["O", 0.2694, 0.7942, 0.7416], ["N", 0.6938, 0.8177, 0.8773], ["O", 0.6311, 0.8388, 0.966], ["O", 0.2774, 0.2947, 0.9108], ["Si", 0.1654, 0.5432, 0.9447], ["N", 0.623, 0.8993, 0.8263], ["N", 0.4943, 0.7129, 0.9199], ["O", 0.2186, 0.1355, 0.7673], ["Si", 0.2462, 0.89, 0.8245], ["O", 0.8723, 0.5206, 0.6516], ["Si", 0.5509, 0.9129, 0.6357], ["N", 0.3803, 0.2049, 0.6187], ["O", 0.8476, 0.4571, 0.908], ["O", 0.0131, 0.9663, 0.7955], ["Si", 0.9952, 0.4831, 0.6434], ["O", 0.9849, 0.7519, 0.9403], ["Si", 0.6222, 0.6723, 0.631], ["O", 0.744, 0.7309, 0.9378], ["O", 0.9449, 0.1564, 0.8221], ["Si", 0.8596, 0.8373, 0.8772], ["Si", 0.3555, 0.3438, 0.624], ["Si", 0.7272, 0.4826, 0.6379], ["O", 0.959, 0.4265, 0.6124], ["O", 0.288, 0.5805, 0.9667], ["O", 0.6188, 0.2797, 0.8215], ["O", 0.5365, 0.3209, 0.7071], ["O", 0.6923, 0.35, 0.9617], ["O", 0.4909, 0.831, 0.7112], ["Si", 0.2744, 0.7878, 0.7745], ["Si", 0.5096, 0.1714, 0.6312], ["O", 0.3963, 0.1899, 0.9629], ["Si", 0.3973, 0.0464, 0.9496], ["O", 0.8714, 0.1712, 0.7027], ["O", 0.4319, 0.6461, 0.8026], ["O", 0.5158, 0.5378, 0.9608], ["N", 0.2357, 0.9088, 0.9573], ["Si", 0.7665, 0.5181, 0.8891], ["N", 0.1897, 0.3027, 0.6186], ["N", 0.4786, 0.5118, 0.6194], ["O", 0.0845, 0.6168, 0.864], ["O", 0.2011, 0.6192, 0.7826], ["O", 0.1442, 0.6231, 0.643], ["O", 0.1518, 0.8441, 0.8975], ["O", 0.6942, 0.6017, 0.7058], ["O", 0.4385, 0.8682, 0.784], ["O", 0.7474, 0.6203, 0.618], ["Si", 0.1336, 0.3, 0.9039], ["O", 0.9916, 0.1791, 0.9189], ["O", 0.6895, 0.7205, 0.6611], ["O", 0.8002, 0.0835, 0.8668], ["N", 0.3149, 0.7784, 0.8319], ["O", 0.6089, 0.4492, 0.6603], ["O", 0.0778, 0.8949, 0.7429], ["O", 0.4333, 0.3344, 0.7887], ["Si", 0.0121, 0.0512, 0.8225], ["O", 0.3466, 0.0535, 0.8314], ["Si", 0.0939, 0.8953, 0.6309], ["Si", 0.4961, 0.0575, 0.8906], ["Si", 0.3283, 0.7368, 0.7162], ["Si", 0.1462, 0.7998, 0.9301], ["O", 0.3181, 0.0637, 0.7048], ["N", 0.8821, 0.6927, 0.88], ["Si", 0.2247, 0.6224, 0.8502], ["Si", 0.9758, 0.1389, 0.9512], ["O", 0.5824, 0.1101, 0.7109], ["O", 0.6572, 0.9898, 0.6604], ["O", 0.9437, 0.8072, 0.6884], ["O", 0.99, 0.3716, 0.6651], ["O", 0.1762, 0.1837, 0.8279], ["N", 0.0078, 0.4863, 0.9606], ["O", 0.1544, 0.4387, 0.92], ["Hf", 0.1418, 0.8806, 0.7043], ["Si", 0.0545, 0.7434, 0.8714], ["N", 0.1899, 0.8971, 0.6565], ["Si", 0.2673, 0.5322, 0.7975], ["O", 0.0244, 0.1518, 0.6624], ["N", 0.4309, 0.1119, 0.9167], ["O", 0.1503, 0.334, 0.7006]]}, "structure_after_r2scan": {"lattice_angstrom": [[9.567, 5.524, 0.0], [-9.567, 5.524, 0.0], [0.0, 0.0, 48.53]], "sites_fractional": [["Ga", 0.9987, 0.4929, 0.5781], ["Ga", 0.1537, 0.8265, 0.576], ["Ga", 0.9989, 0.996, 0.5789], ["Ga", 0.1666, 0.3304, 0.5796], ["Ga", 0.3361, 0.669, 0.5729], ["Ga", 0.3327, 0.1659, 0.5794], ["Ga", 0.5023, 0.5045, 0.5788], ["Ga", 0.6626, 0.836, 0.5793], ["Ga", 0.5022, 0.0057, 0.5788], ["Ga", 0.6703, 0.3351, 0.578], ["Ga", 0.8357, 0.6691, 0.5794], ["Ga", 0.845, 0.1686, 0.5799], ["N", 0.165, 0.6633, 0.5654], ["N", 0.3283, 0.9966, 0.5661], ["N", 0.1676, 0.1647, 0.5648], ["N", 0.3331, 0.5, 0.5651], ["N", 0.4983, 0.8388, 0.5641], ["N", 0.5025, 0.3358, 0.5652], ["N", 0.6674, 0.6695, 0.5657], ["N", 0.8311, 0.9959, 0.5651], ["N", 0.6755, 0.1715, 0.5657], ["N", 0.8348, 0.5031, 0.5658], ["N", 0.9921, 0.8324, 0.5625], ["N", 0.006, 0.3325, 0.5639], ["Ga", 0.1652, 0.6657, 0.5242], ["Ga", 0.333, 0.0005, 0.5252], ["Ga", 0.1665, 0.1659, 0.5251], ["Ga", 0.3326, 0.4979, 0.5244], ["Ga", 0.5016, 0.8357, 0.524], ["Ga", 0.5003, 0.3337, 0.5251], ["Ga", 0.6673, 0.6676, 0.5254], ["Ga", 0.8334, 0.9994, 0.5253], ["Ga", 0.6693, 0.1679, 0.5253], ["Ga", 0.8331, 0.501, 0.5251], ["Ga", 0.9976, 0.8338, 0.5236], ["Ga", 0.0008, 0.3322, 0.5246], ["N", 0.0, 0.5, 0.5114], ["N", 0.1667, 0.8333, 0.5114], ["N", 0.0, 0.0, 0.5114], ["N", 0.1667, 0.3333, 0.5114], ["N", 0.3333, 0.6667, 0.5114], ["N", 0.3333, 0.1667, 0.5114], ["N", 0.5, 0.5, 0.5114], ["N", 0.6667, 0.8333, 0.5114], ["N", 0.5, 0.0, 0.5114], ["N", 0.6667, 0.3333, 0.5114], ["N", 0.8333, 0.6667, 0.5114], ["N", 0.8333, 0.1667, 0.5114], ["Ga", 0.0, 0.5, 0.4711], ["Ga", 0.1667, 0.8333, 0.4711], ["Ga", 0.0, 0.0, 0.4711], ["Ga", 0.1667, 0.3333, 0.4711], ["Ga", 0.3333, 0.6667, 0.4711], ["Ga", 0.3333, 0.1667, 0.4711], ["Ga", 0.5, 0.5, 0.4711], ["Ga", 0.6667, 0.8333, 0.4711], ["Ga", 0.5, 0.0, 0.4711], ["Ga", 0.6667, 0.3333, 0.4711], ["Ga", 0.8333, 0.6667, 0.4711], ["Ga", 0.8333, 0.1667, 0.4711], ["N", 0.1667, 0.6667, 0.4579], ["N", 0.3333, 1.0, 0.4579], ["N", 0.1667, 0.1667, 0.4579], ["N", 0.3333, 0.5, 0.4579], ["N", 0.5, 0.8333, 0.4579], ["N", 0.5, 0.3333, 0.4579], ["N", 0.6667, 0.6667, 0.4579], ["N", 0.8333, 1.0, 0.4579], ["N", 0.6667, 0.1667, 0.4579], ["N", 0.8333, 0.5, 0.4579], ["N", 0.0, 0.8333, 0.4579], ["N", 1.0, 0.3333, 0.4579], ["Ga", 0.1667, 0.6667, 0.4176], ["Ga", 0.3333, 1.0, 0.4176], ["Ga", 0.1667, 0.1667, 0.4176], ["Ga", 0.3333, 0.5, 0.4176], ["Ga", 0.5, 0.8333, 0.4176], ["Ga", 0.5, 0.3333, 0.4176], ["Ga", 0.6667, 0.6667, 0.4176], ["Ga", 0.8333, 1.0, 0.4176], ["Ga", 0.6667, 0.1667, 0.4176], ["Ga", 0.8333, 0.5, 0.4176], ["Ga", 0.0, 0.8333, 0.4176], ["Ga", 1.0, 0.3333, 0.4176], ["N", 0.0, 0.5, 0.4044], ["N", 0.1667, 0.8333, 0.4044], ["N", 0.0, 0.0, 0.4044], ["N", 0.1667, 0.3333, 0.4044], ["N", 0.3333, 0.6667, 0.4044], ["N", 0.3333, 0.1667, 0.4044], ["N", 0.5, 0.5, 0.4044], ["N", 0.6667, 0.8333, 0.4044], ["N", 0.5, 0.0, 0.4044], ["N", 0.6667, 0.3333, 0.4044], ["N", 0.8333, 0.6667, 0.4044], ["N", 0.8333, 0.1667, 0.4044], ["Ga", 0.0, 0.5, 0.3641], ["Ga", 0.1667, 0.8333, 0.3641], ["Ga", 0.0, 0.0, 0.3641], ["Ga", 0.1667, 0.3333, 0.3641], ["Ga", 0.3333, 0.6667, 0.3641], ["Ga", 0.3333, 0.1667, 0.3641], ["Ga", 0.5, 0.5, 0.3641], ["Ga", 0.6667, 0.8333, 0.3641], ["Ga", 0.5, 0.0, 0.3641], ["Ga", 0.6667, 0.3333, 0.3641], ["Ga", 0.8333, 0.6667, 0.3641], ["Ga", 0.8333, 0.1667, 0.3641], ["N", 0.1667, 0.6667, 0.3509], ["N", 0.3333, 1.0, 0.3509], ["N", 0.1667, 0.1667, 0.3509], ["N", 0.3333, 0.5, 0.3509], ["N", 0.5, 0.8333, 0.3509], ["N", 0.5, 0.3333, 0.3509], ["N", 0.6667, 0.6667, 0.3509], ["N", 0.8333, 1.0, 0.3509], ["N", 0.6667, 0.1667, 0.3509], ["N", 0.8333, 0.5, 0.3509], ["N", 0.0, 0.8333, 0.3509], ["N", 1.0, 0.3333, 0.3509], ["H", 0.3333, 1.0, 0.3299], ["H", 0.1667, 0.1667, 0.3299], ["H", 0.3333, 0.5, 0.3299], ["H", 0.5, 0.8333, 0.3299], ["H", 0.6667, 0.6667, 0.3299], ["H", 0.6667, 0.1667, 0.3299], ["H", 0.8333, 0.5, 0.3299], ["H", 0.0, 0.8333, 0.3299], ["H", 1.0, 0.3333, 0.3299], ["Ga", 0.0034, 0.5014, 0.9985], ["Ga", 0.1785, 0.8443, 0.9951], ["Ga", 0.9984, 0.9965, 0.9974], ["Ga", 0.1624, 0.3289, 0.0004], ["Ga", 0.3264, 0.657, 0.0005], ["Ga", 0.3385, 0.1719, 0.0001], ["Ga", 0.4994, 0.5037, 0.999], ["Ga", 0.6665, 0.837, 0.0036], ["Ga", 0.5022, 0.0003, 0.0012], ["Ga", 0.6671, 0.3331, 0.9988], ["Ga", 0.8372, 0.6672, 0.0052], ["Ga", 0.8345, 0.17, 0.0013], ["N", 0.1664, 0.6732, 0.012], ["N", 0.3374, 0.0046, 0.0132], ["N", 0.1674, 0.1607, 0.0128], ["N", 0.3326, 0.4931, 0.0142], ["N", 0.4937, 0.8279, 0.0141], ["N", 0.5049, 0.3406, 0.0124], ["N", 0.6694, 0.6689, 0.013], ["N", 0.8356, 0.0014, 0.0141], ["N", 0.6677, 0.1694, 0.0141], ["N", 0.8348, 0.4997, 0.0128], ["N", 0.0061, 0.8345, 0.0114], ["N", 0.0002, 0.3359, 0.0143], ["Ga", 0.1663, 0.6683, 0.0524], ["Ga", 0.3333, 0.0002, 0.0531], ["Ga", 0.1669, 0.1659, 0.0529], ["Ga", 0.3329, 0.4986, 0.0537], ["Ga", 0.4977, 0.8325, 0.054], ["Ga", 0.5006, 0.3343, 0.053], ["Ga", 0.6657, 0.6662, 0.0542], ["Ga", 0.835, 0.0014, 0.0538], ["Ga", 0.667, 0.1672, 0.0537], ["Ga", 0.8338, 0.4981, 0.0536], ["Ga", 0.0035, 0.8359, 0.053], ["Ga", 0.0003, 0.3339, 0.0537], ["N", 0.0, 0.5, 0.0667], ["N", 0.1667, 0.8333, 0.0667], ["N", 0.0, 0.0, 0.0667], ["N", 0.1667, 0.3333, 0.0667], ["N", 0.3333, 0.6667, 0.0667], ["N", 0.3333, 0.1667, 0.0667], ["N", 0.5, 0.5, 0.0667], ["N", 0.6667, 0.8333, 0.0667], ["N", 0.5, 0.0, 0.0667], ["N", 0.6667, 0.3333, 0.0667], ["N", 0.8333, 0.6667, 0.0667], ["N", 0.8333, 0.1667, 0.0667], ["Ga", 0.0, 0.5, 0.107], ["Ga", 0.1667, 0.8333, 0.107], ["Ga", 0.0, 0.0, 0.107], ["Ga", 0.1667, 0.3333, 0.107], ["Ga", 0.3333, 0.6667, 0.107], ["Ga", 0.3333, 0.1667, 0.107], ["Ga", 0.5, 0.5, 0.107], ["Ga", 0.6667, 0.8333, 0.107], ["Ga", 0.5, 0.0, 0.107], ["Ga", 0.6667, 0.3333, 0.107], ["Ga", 0.8333, 0.6667, 0.107], ["Ga", 0.8333, 0.1667, 0.107], ["N", 0.1667, 0.6667, 0.1202], ["N", 0.3333, 1.0, 0.1202], ["N", 0.1667, 0.1667, 0.1202], ["N", 0.3333, 0.5, 0.1202], ["N", 0.5, 0.8333, 0.1202], ["N", 0.5, 0.3333, 0.1202], ["N", 0.6667, 0.6667, 0.1202], ["N", 0.8333, 1.0, 0.1202], ["N", 0.6667, 0.1667, 0.1202], ["N", 0.8333, 0.5, 0.1202], ["N", 0.0, 0.8333, 0.1202], ["N", 1.0, 0.3333, 0.1202], ["Ga", 0.1667, 0.6667, 0.1606], ["Ga", 0.3333, 1.0, 0.1606], ["Ga", 0.1667, 0.1667, 0.1606], ["Ga", 0.3333, 0.5, 0.1606], ["Ga", 0.5, 0.8333, 0.1606], ["Ga", 0.5, 0.3333, 0.1606], ["Ga", 0.6667, 0.6667, 0.1606], ["Ga", 0.8333, 1.0, 0.1606], ["Ga", 0.6667, 0.1667, 0.1606], ["Ga", 0.8333, 0.5, 0.1606], ["Ga", 0.0, 0.8333, 0.1606], ["Ga", 1.0, 0.3333, 0.1606], ["N", 0.0, 0.5, 0.1737], ["N", 0.1667, 0.8333, 0.1737], ["N", 0.0, 0.0, 0.1737], ["N", 0.1667, 0.3333, 0.1737], ["N", 0.3333, 0.6667, 0.1737], ["N", 0.3333, 0.1667, 0.1737], ["N", 0.5, 0.5, 0.1737], ["N", 0.6667, 0.8333, 0.1737], ["N", 0.5, 0.0, 0.1737], ["N", 0.6667, 0.3333, 0.1737], ["N", 0.8333, 0.6667, 0.1737], ["N", 0.8333, 0.1667, 0.1737], ["Ga", 0.0, 0.5, 0.2141], ["Ga", 0.1667, 0.8333, 0.2141], ["Ga", 0.0, 0.0, 0.2141], ["Ga", 0.1667, 0.3333, 0.2141], ["Ga", 0.3333, 0.6667, 0.2141], ["Ga", 0.3333, 0.1667, 0.2141], ["Ga", 0.5, 0.5, 0.2141], ["Ga", 0.6667, 0.8333, 0.2141], ["Ga", 0.5, 0.0, 0.2141], ["Ga", 0.6667, 0.3333, 0.2141], ["Ga", 0.8333, 0.6667, 0.2141], ["Ga", 0.8333, 0.1667, 0.2141], ["N", 0.1667, 0.6667, 0.2273], ["N", 0.3333, 1.0, 0.2273], ["N", 0.1667, 0.1667, 0.2273], ["N", 0.3333, 0.5, 0.2273], ["N", 0.5, 0.8333, 0.2273], ["N", 0.5, 0.3333, 0.2273], ["N", 0.6667, 0.6667, 0.2273], ["N", 0.8333, 1.0, 0.2273], ["N", 0.6667, 0.1667, 0.2273], ["N", 0.8333, 0.5, 0.2273], ["N", 0.0, 0.8333, 0.2273], ["N", 1.0, 0.3333, 0.2273], ["H", 0.3333, 1.0, 0.2483], ["H", 0.1667, 0.1667, 0.2483], ["H", 0.3333, 0.5, 0.2483], ["H", 0.5, 0.8333, 0.2483], ["H", 0.6667, 0.6667, 0.2483], ["H", 0.6667, 0.1667, 0.2483], ["H", 0.8333, 0.5, 0.2483], ["H", 0.0, 0.8333, 0.2483], ["H", 1.0, 0.3333, 0.2483], ["N", 0.1966, 0.4746, 0.8301], ["N", 0.8158, 0.1406, 0.9617], ["N", 0.0827, 0.2818, 0.8692], ["N", 0.9551, 0.978, 0.9589], ["O", 0.5077, 0.1633, 0.6639], ["N", 0.0339, 0.9957, 0.6184], ["O", 0.3708, 0.3662, 0.8502], ["Si", 0.0346, 0.1472, 0.6295], ["Si", 0.2131, 0.3351, 0.8438], ["N", 0.1925, 0.8716, 0.789], ["Si", 0.3455, 0.7177, 0.9041], ["O", 0.3028, 0.6186, 0.8773], ["Hf", 0.8331, 0.3462, 0.9389], ["O", 0.0994, 0.8361, 0.8439], ["N", 0.6054, 0.8042, 0.6167], ["N", 0.5289, 0.0365, 0.6169], ["Hf", 0.4238, 0.25, 0.8246], ["O", 0.3891, 0.8008, 0.6454], ["O", 0.8592, 0.3197, 0.8457], ["Si", 0.7347, 0.9313, 0.8483], ["Si", 0.919, 0.2154, 0.8511], ["Si", 0.4629, 0.8023, 0.8118], ["Si", 0.0032, 0.2523, 0.6838], ["Si", 0.779, 0.7541, 0.6916], ["O", 0.9076, 0.1471, 0.6133], ["O", 0.2253, 0.3838, 0.7815], ["O", 0.6085, 0.4589, 0.9057], ["Si", 0.2361, 0.7635, 0.658], ["N", 0.8966, 0.9285, 0.8462], ["O", 0.7573, 0.8686, 0.7066], ["O", 0.6566, 0.331, 0.619], ["O", 0.3415, 0.366, 0.7378], ["N", 0.2137, 0.7351, 0.6918], ["O", 0.0484, 0.7645, 0.6085], ["Si", 0.2995, 0.2996, 0.7684], ["Si", 0.5987, 0.8554, 0.8989], ["Hf", 0.4425, 0.3047, 0.9228], ["Si", 0.6565, 0.9964, 0.9519], ["Si", 0.7003, 0.2949, 0.8487], ["O", 0.7228, 0.4462, 0.8586], ["O", 0.6929, 0.9845, 0.9204], ["O", 0.9344, 0.918, 0.9052], ["Si", 0.563, 0.4575, 0.6927], ["N", 0.6032, 0.1814, 0.8732], ["N", 0.46, 0.8879, 0.8924], ["Si", 0.1197, 0.9621, 0.7722], ["Si", 0.5785, 0.6873, 0.9444], ["O", 0.1016, 0.2586, 0.9662], ["Si", 0.4808, 0.1536, 0.6981], ["N", 0.5195, 0.0142, 0.9618], ["N", 0.2096, 0.6885, 0.9256], ["O", 0.297, 0.5736, 0.7226], ["O", 0.4193, 0.4653, 0.6894], ["Si", 0.9049, 0.8456, 0.9351], ["Si", 0.2991, 0.4352, 0.7131], ["Hf", 0.673, 0.9928, 0.7009], ["O", 0.2638, 0.7912, 0.7403], ["N", 0.6875, 0.8151, 0.8768], ["O", 0.6258, 0.8369, 0.9654], ["O", 0.2681, 0.2868, 0.9101], ["Si", 0.1588, 0.5391, 0.9441], ["N", 0.6156, 0.897, 0.8257], ["N", 0.4871, 0.7093, 0.9193], ["O", 0.2119, 0.1311, 0.7661], ["Si", 0.237, 0.8836, 0.8239], ["O", 0.8689, 0.5133, 0.652], ["Si", 0.5485, 0.9089, 0.6358], ["N", 0.3811, 0.2032, 0.6186], ["O", 0.8406, 0.4558, 0.9075], ["O", 0.0074, 0.9645, 0.7946], ["Si", 0.9923, 0.4779, 0.6431], ["O", 0.978, 0.7484, 0.9403], ["Si", 0.6192, 0.6685, 0.6314], ["O", 0.7379, 0.7279, 0.9372], ["O", 0.9378, 0.1533, 0.8214], ["Si", 0.8528, 0.8346, 0.8764], ["Si", 0.3549, 0.3408, 0.6249], ["Si", 0.7248, 0.4787, 0.6383], ["O", 0.9502, 0.4198, 0.6121], ["O", 0.2791, 0.5743, 0.9667], ["O", 0.6103, 0.2717, 0.8213], ["O", 0.5331, 0.3152, 0.7069], ["O", 0.6903, 0.3454, 0.9612], ["O", 0.4852, 0.825, 0.7096], ["Si", 0.2668, 0.7827, 0.7736], ["Si", 0.5089, 0.1678, 0.6315], ["O", 0.3904, 0.1872, 0.9622], ["Si", 0.3898, 0.0426, 0.9489], ["O", 0.8674, 0.1673, 0.7017], ["O", 0.4243, 0.6421, 0.802], ["O", 0.5114, 0.5391, 0.9611], ["N", 0.2289, 0.9049, 0.957], ["Si", 0.7587, 0.5158, 0.8883], ["N", 0.1893, 0.2981, 0.6182], ["N", 0.4768, 0.509, 0.6191], ["O", 0.0757, 0.6105, 0.8639], ["O", 0.1941, 0.6139, 0.7811], ["O", 0.1402, 0.6192, 0.6406], ["O", 0.1438, 0.8387, 0.8971], ["O", 0.6912, 0.5967, 0.7055], ["O", 0.4299, 0.8626, 0.7834], ["O", 0.745, 0.6151, 0.6181], ["Si", 0.1261, 0.2957, 0.903], ["O", 0.9836, 0.1772, 0.9185], ["O", 0.6899, 0.718, 0.6609], ["O", 0.7932, 0.0806, 0.866], ["N", 0.305, 0.7723, 0.8312], ["O", 0.6049, 0.4451, 0.6602], ["O", 0.0721, 0.8901, 0.7422], ["O", 0.426, 0.3276, 0.7888], ["Si", 0.005, 0.0479, 0.8218], ["O", 0.3365, 0.0471, 0.8313], ["Si", 0.0841, 0.8865, 0.6312], ["Si", 0.4885, 0.0535, 0.89], ["Si", 0.3233, 0.7296, 0.7155], ["Si", 0.1387, 0.7952, 0.9295], ["O", 0.3152, 0.055, 0.7038], ["N", 0.8747, 0.6894, 0.8796], ["Si", 0.2157, 0.617, 0.8496], ["Si", 0.9684, 0.135, 0.9505], ["O", 0.5811, 0.1056, 0.7111], ["O", 0.6529, 0.9833, 0.6607], ["O", 0.9422, 0.8002, 0.6874], ["O", 0.9949, 0.369, 0.6642], ["O", 0.1689, 0.1803, 0.8273], ["N", 0.0009, 0.4807, 0.9601], ["O", 0.1496, 0.4344, 0.9197], ["Hf", 0.14, 0.8716, 0.7046], ["Si", 0.0463, 0.7377, 0.8708], ["N", 0.1869, 0.8892, 0.6552], ["Si", 0.2599, 0.5283, 0.7968], ["O", 0.0246, 0.1482, 0.6623], ["N", 0.4194, 0.1046, 0.916], ["O", 0.1477, 0.3279, 0.7009]]}, "definitions": "The barrier for holes is the channel's valence edge less the insulator's, and that for electrons is the insulator's conduction edge less the channel's. By our own rule, the glass's valence edge passes over one filled level for every 20 anions, which in oxides usually puts it 0.2 to 0.7 eV under the highest, and with nitrogen can put it further. Its conduction edge passes over up to as many empty levels that are spread over fewer than ten atoms.", "notes_on_the_results": {"why_null": "Most of this design's stacks have no gap, so charge can cross their interfaces and pin the line-up. The mean barriers are left null, as are those of each stack with no gap."}, "run_times": ["r²SCAN and HSE06 on the channel's crystal (4 atoms): 11 s on 16 vCPUs (Intel Xeon).", "melt, quench and vibrations of the glass with PET-MAD, 6 runs (115 atoms): 2,999 to 3,177 s each on 4 vCPUs (AMD EPYC).", "r²SCAN relaxation of the glass in the DFT code, 6 runs (115 atoms): 207 to 799 s each on 16 vCPUs (Intel Xeon).", "levels of the glass in the DFT code, once with HSE06 and twice with dielectric-dependent PBE0, 6 runs (115 atoms): 169 to 432 s each on 16 vCPUs (AMD EPYC, Intel Xeon).", "melt and quench of the insulator on the channel with PET-MAD, 10 runs (302 atoms): 1,277 to 2,141 s each on 16 vCPUs (AMD EPYC).", "r²SCAN relaxation of the stack in the DFT code, 10 runs (392 atoms): 553 to 1,207 s each on 16 vCPUs (Intel Xeon)."]}